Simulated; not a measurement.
{"material": "MgAg on GaN(10-10)", "family": "contacts to nitride semiconductors", "design": {"semiconductor": "GaN", "face": "(10-10)", "contact": "MgAg"}, "name": "MgAg on GaN(10-10)", "semiconductor": "GaN", "semiconductor_face": "(10-10)", "contact": "MgAg", "contact_structure": "relaxed from COD 1509456", "contact_space_group": "Pm-3m", "spin": "none, so any magnetic order is left out", "terminating_element": null, "segregated_element": null, "method": "Periodic cells of alternating semiconductor and contact, each with two interfaces and its own orientation of the contact, which takes the strain. The learned potential PET-MAD chose each cell's endings and arrangement. Our DFT code then relaxed all but the semiconductor's middle in r²SCAN (PAW, 480 eV). A barrier joins r²SCAN's Fermi level to the bulk's HSE06 band edges through the electrostatic potential in that middle, with spin–orbit coupling in the valence edge. It and the interface energy are means of the cell's two interfaces. The interface energy is against the bulk semiconductor and the strained contact, whose strain energy is the learned potential's, at the chemical potentials given, which are in the middle of any range that is left free, and against the pure element for any added atoms. That with no reservoir has each cell at the potentials that favour it least, of those that the two crystals allow. A relaxation has settled once its forces are under 0.12 eV/Å and the next step promises under 0.03 eV, or once they are under 0.35 eV/Å and two steps have gained under 0.03 eV.", "check_against_measurements": {"summary": "This method failed its comparison with measurements on such contacts. Against published electron barriers of 13 contacts on GaN and AlN, it was 1.16 eV off (root mean square), though studies of n-type and p-type layers differ by more than that among themselves. Within one study, the difference between two contacts was 1.00 eV off, which is worse than the 0.42 eV of predicting none. AlGaN₂, BN, most compounds and interface energies are unchecked. That comparison came before the search was made to favour stoichiometric faces, and a rerun of most of its cases was still worse than predicting none. The calculated gaps of GaN and AlN are 3.15 and 5.61 eV, against a measured 3.43 (Liu et al., MRS Proceedings) and 6.02 (Physical Review B 82, 075208, 2010). So these values are this method's, and aren't known to be a real contact's.", "properties": {}}, "notes": ["every interface is clean and at 0 K; the search lets the outer 3 to 4 Å of each crystal mix, which for a reactive metal can take up most or all of the contact, as that may be only 11 Å thick", "the search is short and can miss the lowest arrangement, and the barriers have no image lowering or band bending", "the k-mesh is shifted to leave out the zone's centre, so states at a band's very edge aren't sampled; a negative barrier means that the Fermi level lies in the band, and its size is rough", "VASP supplied the band edges' small steps from the k-mesh to the true extrema, and the spin–orbit shift", "in choosing the cells, any more or less N than a stoichiometric face has was priced at whichever end of the semiconductor's range of chemical potentials favours it least"], "caution": "Some of these results are doubtful; see the notes after them.", "electron_barrier_eV": 1.22, "hole_barrier_eV": 1.93, "hse06_band_gap_eV": 3.15, "interface_energy_J_per_m2": 1.0, "interface_energy_with_no_reservoir_J_per_m2": 1.1, "values_are": "means over the cells", "cells_without_a_result": 0, "barrier_standard_error_eV": 0.27, "barrier_standard_error_is": "from the 0.27 eV by which such a contact's cells usually scatter", "chemical_potentials_against_the_elements_eV": {"Ga": -0.65, "N": -0.65, "Mg": -0.21, "Ag": -0.21}, "cells": [{"contact_face": "(100)", "contact_strains_percent": [4.8, -3.5], "area_angstrom2": 66.2, "formula": "Ag24Ga64Mg28N64", "electron_barrier_eV": 1.22, "hole_barrier_eV": 1.93, "interface_energy_J_per_m2": 1.0, "rough_electron_barriers_at_the_semiconductors_upper_and_lower_faces_from_the_field_in_its_middle_eV": [1.48, 0.96], "k_mesh": [4, 4, 1], "largest_force_eV_per_angstrom": 0.071, "relaxation_settled": true, "thickest_mixed_layer_angstrom": 2.5, "contact_atoms": 52, "contact_atoms_over_3.6_angstrom_from_the_semiconductors": 30, "structure_from_the_learned_potential": {"lattice_angstrom": [[6.377, 0.0, 0.0], [0.0, 10.388, 0.0], [-1.578, -0.746, 37.046]], "species": ["Mg", "Mg", "Mg", "Mg", "Mg", "Mg", "Ag", "Ag", "Ag", "Ag", "Ag", "Ga", "Ag", "Mg", "Mg", "Mg", "Mg", "N", "N", "Mg", "N", "N", "Ga", "Ga", "Ga", "N", "N", "N", "N", "Ga", "Ga", "Ga", "Ga", "Ga", "Ga", "Ga", "Ga", "N", "N", "N", "N", "N", "N", "N", "N", "Ga", "Ga", "Ga", "Ga", "Ga", "N", "Ga", "N", "Ga", "N", "Ga", "N", "Ga", "N", "Ga", "N", "Ga", "N", "Ga", "N", "Ga", "N", "Ga", "N", "Ga", "N", "Ga", "N", "Ga", "N", "Ga", "N", "Ga", "N", "Ga", "N", "Ga", "N", "Ga", "N", "Ga", "N", "Ga", "N", "Ga", "N", "Ga", "N", "Ga", "N", "Ga", "N", "Ga", "N", "Ga", "N", "Ga", "N", "Ga", "N", "Ga", "N", "Ga", "N", "Ga", "N", "Ga", "N", "Ga", "Ga", "N", "N", "Ga", "Ga", "N", "N", "N", "N", "Ga", "Ga", "Ga", "Ga", "N", "N", "N", "N", "Ga", "Ga", "N", "Ga", "Ga", "N", "Ga", "Ga", "N", "N", "N", "Ga", "N", "Mg", "Mg", "Mg", "Mg", "Mg", "Ga", "Ag", "Ag", "Ag", "Ag", "Ag", "Ag", "Mg", "Mg", "Mg", "Mg", "Mg", "Mg", "Ag", "Ag", "Ag", "Ag", "Ag", "Ag", "Mg", "Mg", "Mg", "Mg", "Mg", "Mg", "Ag", "Ag", "Ag", "Ag", "Ag", "Ag"], "cartesian_positions_angstrom": [[3.096, 5.612, -15.366], [0.017, 5.622, -15.284], [3.201, 1.853, -15.053], [6.3, 1.88, -15.025], [3.101, 9.074, -14.984], [6.36, 9.051, -14.963], [1.608, 3.671, -13.853], [4.667, 7.217, -13.701], [4.703, 3.967, -13.724], [4.745, 0.302, -12.972], [1.56, 0.444, -12.964], [2.857, 5.7, -12.585], [0.268, 5.738, -12.51], [6.34, 8.499, -11.799], [3.144, 8.489, -11.786], [6.358, 2.648, -11.76], [3.177, 2.622, -11.74], [4.78, 3.059, -10.269], [1.585, 8.463, -10.248], [4.775, 5.143, -10.213], [4.773, 8.439, -10.212], [1.593, 3.159, -10.184], [1.585, 10.424, -10.157], [4.772, 10.41, -10.135], [1.622, 5.14, -10.101], [0.049, 5.827, -9.227], [6.374, 0.631, -9.207], [3.175, 0.632, -9.204], [3.16, 5.834, -9.183], [0.013, 7.746, -9.191], [3.175, 7.748, -9.178], [6.356, 2.586, -9.136], [3.207, 2.587, -9.128], [0.008, 5.208, -7.376], [3.186, 5.208, -7.358], [6.377, 10.37, -7.35], [3.183, 10.373, -7.347], [6.379, 8.42, -7.377], [3.184, 8.426, -7.368], [6.372, 3.242, -7.345], [3.192, 3.241, -7.339], [4.781, 0.638, -6.45], [1.59, 0.639, -6.447], [4.788, 5.833, -6.449], [1.592, 5.828, -6.429], [4.783, 7.785, -6.439], [1.593, 7.78, -6.432], [1.593, 2.597, -6.422], [4.784, 2.597, -6.415], [4.783, -0.0, -4.594], [4.783, 8.432, -4.61], [4.784, 5.199, -4.598], [4.783, 3.24, -4.597], [1.594, 0.001, -4.593], [1.593, 8.434, -4.606], [1.594, 5.195, -4.591], [1.594, 3.237, -4.599], [3.188, 7.792, -3.682], [3.188, 5.836, -3.682], [3.188, 2.599, -3.682], [3.188, 0.642, -3.682], [6.377, 7.792, -3.682], [6.377, 5.836, -3.682], [6.377, 2.599, -3.682], [6.377, 0.642, -3.682], [6.377, 0.002, -1.841], [6.377, 8.433, -1.841], [6.377, 5.196, -1.841], [6.377, 3.239, -1.841], [3.188, 0.002, -1.841], [3.188, 8.433, -1.841], [3.188, 5.196, -1.841], [3.188, 3.239, -1.841], [4.783, 7.792, -0.92], [4.783, 5.836, -0.92], [4.783, 2.599, -0.92], [4.783, 0.642, -0.92], [1.594, 7.792, -0.92], [1.594, 5.836, -0.92], [1.594, 2.599, -0.92], [1.594, 0.642, -0.92], [1.594, 0.002, 0.92], [1.594, 8.433, 0.92], [1.594, 5.196, 0.92], [1.594, 3.239, 0.92], [4.783, 0.002, 0.92], [4.783, 8.433, 0.92], [4.783, 5.196, 0.92], [4.783, 3.239, 0.92], [6.377, 7.792, 1.841], [6.377, 5.836, 1.841], [6.377, 2.599, 1.841], [6.377, 0.642, 1.841], [3.188, 7.792, 1.841], [3.188, 5.836, 1.841], [3.188, 2.599, 1.841], [3.188, 0.642, 1.841], [3.188, 0.002, 3.682], [3.188, 8.433, 3.682], [3.188, 5.196, 3.682], [3.188, 3.239, 3.682], [6.377, 0.002, 3.682], [6.377, 8.433, 3.682], [6.377, 5.196, 3.682], [6.377, 3.239, 3.682], [1.595, 7.797, 4.602], [1.594, 5.84, 4.594], [1.595, 2.596, 4.587], [1.594, 0.639, 4.606], [4.782, 7.797, 4.6], [4.782, 5.84, 4.593], [4.783, 2.593, 4.589], [4.782, 0.637, 4.606], [4.784, 5.195, 6.426], [1.596, 5.207, 6.43], [4.783, 3.235, 6.418], [1.596, 3.247, 6.419], [1.594, 10.396, 6.453], [4.782, 10.4, 6.457], [4.78, 8.443, 6.446], [1.596, 8.439, 6.449], [6.376, 5.851, 7.335], [3.192, 5.852, 7.339], [0.013, 2.599, 7.328], [3.178, 2.598, 7.329], [6.372, 7.801, 7.35], [3.193, 7.801, 7.36], [6.378, 0.638, 7.384], [3.186, 0.636, 7.386], [6.361, 3.286, 9.147], [3.208, 3.287, 9.148], [6.364, 5.199, 9.166], [3.213, 5.202, 9.172], [6.367, 8.426, 9.217], [0.027, 10.391, 9.255], [3.159, 10.39, 9.256], [3.188, 8.422, 9.244], [4.786, 2.563, 9.812], [1.582, 7.719, 10.075], [1.598, 5.783, 10.089], [4.78, 0.693, 10.107], [4.791, 5.809, 10.109], [4.788, 7.746, 10.147], [1.593, 0.596, 10.17], [1.596, 2.622, 10.15], [4.824, 5.223, 12.05], [1.608, 5.271, 12.057], [4.719, 0.777, 12.118], [1.557, 0.412, 12.126], [4.881, 8.233, 12.633], [1.183, 7.98, 12.733], [3.141, 3.072, 13.169], [0.025, 3.018, 13.18], [3.248, 6.542, 13.917], [3.208, 9.82, 14.021], [6.27, 10.047, 14.087], [1.536, 4.691, 15.185], [4.802, 4.66, 15.204], [1.598, 1.483, 15.247], [4.722, 1.546, 15.274], [4.846, 8.106, 15.511], [1.538, 8.161, 15.528], [3.152, 3.091, 17.023], [3.176, 10.077, 16.958], [3.167, 6.334, 16.951], [6.369, 3.103, 17.025], [6.344, 10.095, 16.975], [6.364, 6.333, 17.05], [1.58, 1.3, 18.643], [1.583, 8.266, 18.561], [1.589, 4.756, 18.689], [4.756, 1.314, 18.638], [4.748, 8.26, 18.55], [4.751, 4.751, 18.703], [3.175, 2.942, 20.31], [3.178, 9.914, 20.25], [3.172, 6.676, 20.281], [6.349, 2.924, 20.274], [6.34, 9.9, 20.253], [6.342, 6.674, 20.181]]}, "structure_relaxed_in_r2scan": {"lattice_angstrom": [[6.377, 0.0, 0.0], [0.0, 10.388, 0.0], [-1.573, -0.731, 37.166]], "species": ["Mg", "Mg", "Mg", "Mg", "Mg", "Mg", "Ag", "Ag", "Ag", "Ag", "Ag", "Ga", "Ag", "Mg", "Mg", "Mg", "Mg", "N", "N", "Mg", "N", "N", "Ga", "Ga", "Ga", "N", "N", "N", "N", "Ga", "Ga", "Ga", "Ga", "Ga", "Ga", "Ga", "Ga", "N", "N", "N", "N", "N", "N", "N", "N", "Ga", "Ga", "Ga", "Ga", "Ga", "N", "Ga", "N", "Ga", "N", "Ga", "N", "Ga", "N", "Ga", "N", "Ga", "N", "Ga", "N", "Ga", "N", "Ga", "N", "Ga", "N", "Ga", "N", "Ga", "N", "Ga", "N", "Ga", "N", "Ga", "N", "Ga", "N", "Ga", "N", "Ga", "N", "Ga", "N", "Ga", "N", "Ga", "N", "Ga", "N", "Ga", "N", "Ga", "N", "Ga", "N", "Ga", "N", "Ga", "N", "Ga", "N", "Ga", "N", "Ga", "N", "Ga", "N", "Ga", "Ga", "N", "N", "Ga", "Ga", "N", "N", "N", "N", "Ga", "Ga", "Ga", "Ga", "N", "N", "N", "N", "Ga", "Ga", "N", "Ga", "Ga", "N", "Ga", "Ga", "N", "N", "N", "Ga", "N", "Mg", "Mg", "Mg", "Mg", "Mg", "Ga", "Ag", "Ag", "Ag", "Ag", "Ag", "Ag", "Mg", "Mg", "Mg", "Mg", "Mg", "Mg", "Ag", "Ag", "Ag", "Ag", "Ag", "Ag", "Mg", "Mg", "Mg", "Mg", "Mg", "Mg", "Ag", "Ag", "Ag", "Ag", "Ag", "Ag"], "cartesian_positions_angstrom": [[3.073, 5.626, -15.387], [0.016, 5.576, -15.314], [3.198, 1.806, -15.111], [6.3, 1.895, -15.059], [3.104, 9.021, -15.036], [6.348, 8.999, -14.976], [1.65, 3.638, -13.884], [4.681, 7.177, -13.696], [4.68, 3.938, -13.757], [4.706, 0.332, -12.919], [1.595, 0.468, -12.947], [2.882, 5.647, -12.581], [0.309, 5.72, -12.528], [6.33, 8.478, -11.788], [3.133, 8.416, -11.783], [6.36, 2.673, -11.753], [3.185, 2.69, -11.723], [4.79, 3.089, -10.253], [1.582, 8.465, -10.242], [4.773, 5.172, -10.198], [4.772, 8.435, -10.198], [1.596, 3.176, -10.18], [1.591, 10.44, -10.183], [4.772, 10.421, -10.157], [1.614, 5.173, -10.145], [0.049, 5.842, -9.216], [6.376, 0.638, -9.205], [3.179, 0.639, -9.198], [3.148, 5.846, -9.181], [0.011, 7.76, -9.183], [3.169, 7.761, -9.173], [6.363, 2.595, -9.137], [3.209, 2.595, -9.129], [0.008, 5.213, -7.381], [3.183, 5.213, -7.365], [6.378, 10.378, -7.36], [3.184, 10.379, -7.354], [6.379, 8.429, -7.364], [3.182, 8.433, -7.358], [6.374, 3.249, -7.338], [3.194, 3.248, -7.333], [4.783, 0.641, -6.447], [1.591, 0.643, -6.444], [4.787, 5.836, -6.446], [1.591, 5.833, -6.424], [4.782, 7.786, -6.44], [1.592, 7.782, -6.431], [1.594, 2.599, -6.425], [4.785, 2.599, -6.418], [4.783, 0.0, -4.596], [4.783, 8.434, -4.608], [4.784, 5.2, -4.601], [4.783, 3.242, -4.595], [1.594, 0.001, -4.595], [1.594, 8.436, -4.603], [1.593, 5.195, -4.592], [1.594, 3.238, -4.598], [3.188, 7.792, -3.682], [3.188, 5.836, -3.682], [3.188, 2.599, -3.682], [3.188, 0.642, -3.682], [6.377, 7.792, -3.682], [6.377, 5.836, -3.682], [6.377, 2.599, -3.682], [6.377, 0.642, -3.682], [6.377, 0.002, -1.841], [6.377, 8.433, -1.841], [6.377, 5.196, -1.841], [6.377, 3.239, -1.841], [3.188, 0.002, -1.841], [3.188, 8.433, -1.841], [3.188, 5.196, -1.841], [3.188, 3.239, -1.841], [4.783, 7.792, -0.92], [4.783, 5.836, -0.92], [4.783, 2.599, -0.92], [4.783, 0.642, -0.92], [1.594, 7.792, -0.92], [1.594, 5.836, -0.92], [1.594, 2.599, -0.92], [1.594, 0.642, -0.92], [1.594, 0.002, 0.92], [1.594, 8.433, 0.92], [1.594, 5.196, 0.92], [1.594, 3.239, 0.92], [4.783, 0.002, 0.92], [4.783, 8.433, 0.92], [4.783, 5.196, 0.92], [4.783, 3.239, 0.92], [6.377, 7.792, 1.841], [6.377, 5.836, 1.841], [6.377, 2.599, 1.841], [6.377, 0.642, 1.841], [3.188, 7.792, 1.841], [3.188, 5.836, 1.841], [3.188, 2.599, 1.841], [3.188, 0.642, 1.841], [3.188, 0.002, 3.682], [3.188, 8.433, 3.682], [3.188, 5.196, 3.682], [3.188, 3.239, 3.682], [6.377, 0.002, 3.682], [6.377, 8.433, 3.682], [6.377, 5.196, 3.682], [6.377, 3.239, 3.682], [1.595, 7.794, 4.601], [1.595, 5.84, 4.588], [1.594, 2.594, 4.588], [1.594, 0.64, 4.6], [4.781, 7.795, 4.599], [4.782, 5.84, 4.588], [4.782, 2.592, 4.589], [4.782, 0.638, 4.602], [4.782, 5.192, 6.425], [1.596, 5.204, 6.428], [4.782, 3.235, 6.412], [1.595, 3.246, 6.415], [1.594, 10.392, 6.45], [4.781, 10.4, 6.458], [4.776, 8.444, 6.441], [1.595, 8.437, 6.443], [6.376, 5.85, 7.324], [3.19, 5.851, 7.33], [0.011, 2.595, 7.323], [3.178, 2.594, 7.324], [6.367, 7.796, 7.34], [3.192, 7.795, 7.356], [6.38, 0.637, 7.374], [3.183, 0.634, 7.377], [6.36, 3.286, 9.135], [3.207, 3.289, 9.134], [6.354, 5.201, 9.164], [3.216, 5.204, 9.172], [6.358, 8.426, 9.199], [0.027, 10.391, 9.253], [3.158, 10.39, 9.256], [3.187, 8.42, 9.236], [4.783, 2.559, 9.795], [1.572, 7.706, 10.011], [1.593, 5.791, 10.087], [4.781, 0.694, 10.089], [4.788, 5.809, 10.103], [4.786, 7.751, 10.166], [1.593, 0.582, 10.182], [1.597, 2.605, 10.105], [4.816, 5.234, 12.046], [1.61, 5.27, 12.058], [4.731, 0.766, 12.102], [1.563, 0.472, 12.153], [4.893, 8.229, 12.619], [1.166, 7.985, 12.744], [3.137, 3.056, 13.193], [0.03, 2.998, 13.225], [3.241, 6.552, 13.921], [3.234, 9.816, 14.055], [6.252, 10.05, 14.102], [1.552, 4.743, 15.25], [4.818, 4.713, 15.268], [1.597, 1.468, 15.283], [4.73, 1.574, 15.298], [4.881, 8.045, 15.506], [1.554, 8.152, 15.567], [3.142, 3.092, 17.031], [3.212, 10.07, 16.94], [3.175, 6.345, 17.008], [6.398, 3.089, 17.072], [6.322, 10.098, 16.955], [6.37, 6.333, 17.124], [1.592, 1.266, 18.683], [1.585, 8.29, 18.625], [1.598, 4.748, 18.755], [4.749, 1.325, 18.691], [4.743, 8.268, 18.565], [4.758, 4.718, 18.759], [3.158, 2.952, 20.428], [3.21, 9.9, 20.335], [3.189, 6.652, 20.342], [6.383, 2.897, 20.378], [6.304, 9.893, 20.314], [6.326, 6.674, 20.234]]}}], "notes_on_the_results": {"notes": ["in its cell the two crystals have mixed, so the interface isn't abrupt: the barrier there is that of the mixed layer found, and not of the contact's own crystal and face, and the interface energy includes the heat of that reaction, as far as this thin cell and short search let it go", "the search could add or remove atoms at the chemical potentials given, as if from a reservoir, and the interface energy includes what that gained; had the two crystals been their only source, with pure elements left over, the same cells would give 1.10 J/m², or less if those elements reacted in turn"]}, "run_times": ["structure search with the learned potential PET-MAD (180 atoms): 846 s on 16 vCPUs (AMD EPYC).", "r²SCAN relaxation in our DFT code (180 atoms): 518 s on 16 vCPUs (AMD EPYC).", "r²SCAN single point in our DFT code (180 atoms): 1,156 s on 16 vCPUs (AMD EPYC)."]}